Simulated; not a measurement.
{"formula": "Ni2Se3", "space_group": "R-3c", "property": "altermagnetism and spin splitting", "method": {"name": "r²SCAN", "program": "dft", "known_error": "Its classing of a given order agreed with a second analysis for all 137 antiferromagnets in our tests, so it is as sure as the calculated order and structure."}, "notes": ["The remaining notes are on the crystal's structure and ground state.", "Without a U, r²SCAN can turn an insulating sulfide or selenide with moments into a metal, as r²SCAN did GaV₄S₈ in our tests, though most such metals had no gap in HSE06 either."], "caution": "The crystal's structure or ground state is in some doubt; see the notes after the results.", "values": {"is_altermagnet": false, "largest_spin_moment_within_a_sphere_μB": 0.32}, "structure": {"cell": {"a": 6.12, "c": 16.05}, "sites": [["Ni", "12c", 0, 0, 0.1529], ["Se", "18e", 0.3065, 0, 0.25]], "relaxed_in": "r²SCAN", "starting_structure": "a calculated one from the Open Quantum Materials Database"}, "ground_state": {"method": "r²SCAN", "program": "dft", "energy_above_hull_meV_per_atom": 53, "magnetic_order": "antiferromagnetic", "kind_of_order_is_decided_in_this_method": false}, "notes_on_the_results": {"notes": ["In the calculated order, spins are parallel out to 3.12 Å, and opposed in 2/3 of the Ni–Ni pairs at 3.56 Å and in 2/3 at 4.18 Å. The real crystal's pattern can be another.", "It isn't an altermagnet, since a translation takes one spin's atoms to the other's, which makes the two spins' bands the same at every k-point. None of the orders that were searched is one.", "The remaining notes are on the crystal's structure and ground state.", "Another structure of this formula, one from OQMD in space group P-31c, lies 20 meV per atom below the crystal.", "The magnetic order is undecided, since the lowest states are too close to rank with confidence. DFT often gives a metal weak moments that the real one lacks, so this one's may not be real.", "In its magnetic order, a distortion strains the crystal by up to 0.3%, which is averaged out in the structure that is given."]}}